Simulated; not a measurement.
{"formula": "HfTi2P", "space_group": "Cmcm", "property": "Bader charges", "method": {"name": "r²SCAN, with Bader's analysis of the density", "program": "our DFT code", "known_error": "In our tests on over 100 crystals, our DFT code's and VASP's mean charges of an element differed by 0.01 e in the median, and by about 0.3 e at most, in perchlorates, where our DFT code's match a calculation with all the electrons."}, "notes": ["A Bader charge is not an oxidation state: in a salt it's usually smaller, and in an alloy it also counts how the atoms share the space.", "Our own script averages the atoms' charges, and gives any maximum of the density on a bond between two like atoms of a non-metal or metalloid to those atoms.", "Electrons between the atoms, as in an electride, count as an atom's unless the density has a maximum there.", "The values leave out spin–orbit coupling."], "values": {"mean_charges_e": {"Hf": 0.72, "Ti": 0.72, "P": -2.15}, "mean_basin_volumes_Å3": {"Hf": 18.2, "Ti": 13.4, "P": 21.2}}, "structure": {"cell": {"a": 3.476, "b": 9.809, "c": 7.763}, "sites": [["Hf", "4c", 0, 0.0558, 0.25], ["Ti", "8f", 0, 0.3586, 0.0439], ["P", "4c", 0, 0.7683, 0.25]], "relaxed_in": "r²SCAN", "starting_structure": "a calculated one from the Open Quantum Materials Database"}, "ground_state": {"method": "r²SCAN", "program": "our DFT code", "energy_above_hull_meV_per_atom": 0, "magnetic_order": "none"}, "run_times": {"this_property": ["Our DFT code, r²SCAN single point with Bader charges (8 atoms, 750 k-points): 47 s on 4 vCPUs (AMD EPYC)."]}}